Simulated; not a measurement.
{"formula": "Mg3Ti2VN6", "space_group": "P-1", "property": "magnetic ground state among collinear orders", "method": {"name": "r²SCAN", "program": "dft", "known_error": "On insulators without a U in our tests, it told rightly whether a magnet has a net moment or is an antiferromagnet in 124 of 135, missed measured ordered moments by 0.4 μB on average, and gave an order to 9 of 22 that really have none. Its competing phases and elements may have used any of our builds. Put on one zero, their energies agreed within 0.13 meV per atom in nine of ten, but about one magnetic run in fifty ended in another state."}, "notes": ["The moments are spins alone, and a site's is that within a sphere whose radius is about 0.4 of its atom's shortest bond.", "A label such as N6 counts that element's sites, in the structure's order."], "caution": "Some of these results are doubtful; see the notes after them.", "structure": {"cell": {"a": 5.99, "b": 6.065, "c": 6.766, "alpha": 104.03, "beta": 102.89, "gamma": 90.09}, "sites": [["Mg", "2i", 0.0769, 0.33, 0.3273], ["Mg", "2i", 0.2516, 0.0048, 0.0035], ["Mg", "2i", 0.4132, 0.6646, 0.6613], ["Ti", "2i", 0.0761, 0.8199, 0.3136], ["Ti", "2i", 0.4001, 0.1566, 0.6552], ["V", "2i", 0.274, 0.5135, 0.01], ["N", "2i", 0.0075, 0.7408, 0.0109], ["N", "2i", 0.1681, 0.4047, 0.6745], ["N", "2i", 0.1703, 0.9326, 0.6646], ["N", "2i", 0.3272, 0.5868, 0.3156], ["N", "2i", 0.3375, 0.0759, 0.3445], ["N", "2i", 0.4961, 0.734, 0.002]], "relaxed_in": "r²SCAN", "starting_structure": "a calculated one, made by putting other elements into a structure from the Materials Project or the Crystallography Open Database and relaxing it with the learned potential PET-OMat"}, "values": {"magnetic_order": "antiferromagnetic", "kind_of_order_is_decided_in_this_method": true, "net_moment_μB_per_formula_unit": 0.0, "site_moments_μB": {"V": [0.69, -0.69], "N6": [0.05, -0.05]}, "list_of_orders_from_another_structure_or_filling": [{"order": "the ground state's order (spins opposed in half of the V–V pairs at 2.99 Å, all at 6.06 Å and 3/8 at 6.75 Å)", "energy_meV_per_magnetic_atom": -14.0}, {"order": "spins opposed in half of the V–V pairs at 2.99 Å, all at 6.06 Å and 5/8 at 6.75 Å", "energy_meV_per_magnetic_atom": -13.2}, {"order": "spins opposed in half of the V–V pairs at 2.99 Å, half at 6.06 Å and 3/8 at 6.75 Å", "energy_meV_per_magnetic_atom": -12.8}, {"order": "spins opposed in none of the V–V pairs at 2.99 Å, all at 6.06 Å and half at 6.75 Å", "energy_meV_per_magnetic_atom": -7.3}, {"order": "parallel spins", "energy_meV_per_magnetic_atom": 0}, {"order": "spins opposed in all of the V–V pairs at 2.99 Å, all at 6.06 Å and 1/4 at 6.75 Å", "energy_meV_per_magnetic_atom": 19.9}]}, "ground_state": {"method": "r²SCAN", "program": "dft", "energy_above_hull_meV_per_atom": 20}, "notes_on_the_results": {"notes": ["By their coarse meshes of k-points, the list's energies can be several meV off.", "The runs in the list of orders had another structure, spin state or filling of the orbitals than the ground state, so their energies don't measure the coupling of its spins.", "The crystal's relaxation began in space group C2/m with 12 atoms in the primitive cell, and didn't keep that symmetry.", "Spins are parallel out to 2.74 Å, and opposed in all of the V–V pairs at 3.26 Å. The spins form (1 −1 0) layers 2.0 to 2.2 Å apart, two up and two down.", "This is the lowest state found from ten collinear starts. The list's distances and energies, per V, are from rougher runs with fewer k-points, on the structure to which parallel spins first relaxed. With the two compared states relaxed and with the full k-points, this state lies 17.2 meV per V below parallel spins. The list leaves out further states, from −4.6 up.", "Parallel spins gain 56 meV per V by a distortion that changes the crystal's symmetry, to which an opposed order led, and the comparison allows for that.", "Calculated moments can open a gap as narrow as this crystal's in one that is really a metal, as r²SCAN's do in TaSe₂, though a real gap may also be wider."]}}